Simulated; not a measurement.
{"film": "amorphous Ga–Zn oxide (Ga:Zn = 1:5)", "defect": "one added H", "method": "Plane-wave PAW DFT in VASP 6.6.1, with the potentials In_d, Ga_d_GW, Zn, O and H, at 450 eV, in a periodic amorphous cell of about 72 metal atoms, made self-consistent at the one k-point (¼, ¼, ¼). Each run begins with a rough one in PBEsol, which in a charged cell gives a BRMIX warning, as it starts from neutral atoms. Every run is a single point at a structure that r²SCAN relaxed in our DFT code, in a cell that a learned potential had quenched. A defect's structure is a minimum from a search about one site. It needn't be the lowest there, nor its charge the stable one. The cell has one defect for about 100 O, and a uniform background cancels any charge. Its O are matched to the perfect film's by the least movement, which also names any vacant site, and a distance from the defect is from the nearest of that site and its H. The O K edge is the absorption of X-rays by one O's 1s electron, in the dipole approximation, as the mean of three polarisations. The cell is made self-consistent, without spin, with a whole 1s electron or half of one taken from that O and from the cell, in the meta-GGA r²SCAN or LAK. With that density held, the empty levels are found at four special k-points. A line's energy is its level, plus the cost in total energy of the whole hole in the same functional, plus one constant for each method, which puts crystalline ZnO's highest peak at 537.6 eV, the median of seven published spectra, which span 1.1 eV. Lines are Gaussians, 1 eV wide at half height, and there are no vibrations or excitations of a second electron. Everything is for 528 to 548 eV. The edge is where the cross-section first reaches 0.25 Mb, the mean energy is weighted by it, and a peak is a maximum that stands out by 3% of the highest. An initial-state shift is the depth of r²SCAN's 1s level with no hole, less the mean in the perfect cell. For that, the levels of the half of the atoms that lie furthest from the defect are aligned with the perfect cell's. The O is the hydroxyl's, or at a vacancy the one within 4 Å whose level the vacancy changes most, up or down. It's compared with the O at the same site of the perfect film. A film's spectrum would be the mean over all its O. The initial-state shifts aren't corrected for the charged defect's periodic images or background. In, Ga and Zn count as bonded to O within 2.65, 2.35 and 2.5 Å, and to H within 2.45, 2.2 and 2.25, and H to O within 1.3.", "film's_making": "The film is modelled by 7 cubic, periodic and stoichiometric cells of 150 atoms, with no surface and no hydrogen of their own. A learned potential cooled each from a melt, at 30 K/ps from 1,900 to 700 K, at no pressure. Most compositions were cooled more slowly, but those like this one then tend to crystallise. 1 more of this film's cells was dropped for beginning to crystallise. r²SCAN relaxed the cells to zero pressure, though a cube keeps a shear stress of about 1 GPa, and aged them: it put a vacancy (neutral, and +2) or a proton at each O, or a hydride beside each metal atom, relaxed, undid that and relaxed again, and kept any form that was over 0.04 eV lower with no O–O or metal–metal bond. A wider search can still find lower ones. A sputtered or ALD film isn't made so, and its structure may differ.", "known_errors": "At three sites in r²SCAN with a whole hole, a 3×3×3 mesh in place of the four k-points changed the cross-section by 1% on average, and moved the edge and peaks by at most 0.1 eV, though a faint peak can come or go. No larger cell was tried, and no second code has repeated a spectrum.", "lab_check": "Six measured peaks of crystalline β-Ga₂O₃, In₂O₃ and Mg(OH)₂ were compared with our nearest ones. On the scale that we had fixed beforehand, from the highest peaks of ZnO and MgO, r²SCAN's with a whole hole were 1.0 eV off on average, or 30% of the peaks' spacing, which misses our bar of 15%. That matched different peaks of MgO, so after seeing the spectra we set the scale here on ZnO alone. On it the miss is 0.5 eV (15%) with a whole hole in either functional, which is no fresh test. Half a hole does as well on the oxides, but gives no separate first peak in the hydroxide. The heights weren't checked, and we found no measured spectrum of a film like these or of a defect.", "series": "O K edges: added H atoms in amorphous Ga–Zn oxide (Ga:Zn = 1:5)", "cell": {"name": "cell 5, site 117", "atoms_with_no_defect": "Ga12 Zn60 O78", "side_Å": 12.34, "film's_density_g/cm³": 5.27}, "charge": "+1", "hydrogen_is": "a hydroxyl", "atoms_within_4_Å_of_the_defect_or_described_below,_by_their_numbers_in_this_cell,_xyz_in_Å": "H 150: 0.00 0.00 0.00; O 141: -0.67 -0.26 -0.65; O 107: 1.67 0.93 0.17; Zn 67: 1.43 0.50 -1.67; Zn 30: -2.19 0.68 0.19; O 104: -1.03 1.41 1.60; Zn 56: -0.21 -2.08 -1.30; Zn 60: 2.12 -0.55 1.35; Zn 66: 0.46 2.40 0.80; O 72: 1.70 -1.64 -1.77; O 123: 0.77 -0.82 2.76; Zn 23: -1.08 -0.07 2.86; O 117: 0.38 -3.15 0.30; Zn 19: 0.10 -2.59 2.09; O 91: 0.44 0.99 -3.19; O 109: -1.87 -1.84 2.36; O 149: -3.47 -0.83 0.08; Zn 58: -2.63 -2.53 0.61; O 94: -1.99 -2.78 -1.44; Zn 35: -1.30 0.39 -3.47; Zn 44: 2.27 -3.03 -0.45; O 81: -3.15 2.25 -0.30; O 138: 3.02 -2.24 1.11; Zn 24: 3.34 1.86 0.86", "O": "atom 141", "is": "a hydroxyl's O", "neighbours_(and_how_many_O_each_metal_has)": "Zn at 1.97 Å (4 O), Zn at 1.98 Å (4 O), Zn at 2.46 Å (5 O); H at 0.971 Å", "from_the_defect_Å": 0.97, "in_the_perfect_film": "Zn at 1.91 Å (4 O), Zn at 1.92 Å (4 O), Zn at 2.06 Å (4 O), Zn at 2.08 Å (5 O)", "moved_from_there_Å": 0.54, "initial-state_shift_in_r²SCAN_eV": 0.47, "of_which_the_change_from_the_perfect_film_eV": 1.04, "absorption_in_the_perfect_film": {"cross-section_in_Mb_at_every_0.5_eV_from_528_eV": {"r²SCAN, whole hole": "0.00 0.00 0.00 0.00 0.00 0.02 0.07 0.16 0.28 0.43 0.60 0.71 0.75 0.75 0.77 0.82 0.84 0.92 0.97 0.93 0.78 0.71 0.79 0.81 0.73 0.63 0.55 0.50 0.45 0.43 0.41 0.38 0.36 0.35 0.32 0.28 0.25 0.25 0.27 0.32 0.34", "r²SCAN, half a hole": "0.00 0.00 0.00 0.00 0.02 0.06 0.13 0.21 0.31 0.44 0.56 0.66 0.69 0.71 0.74 0.76 0.87 1.01 1.12 1.03 0.88 0.92 0.99 0.99 0.97 0.87 0.77 0.68 0.61 0.57 0.55 0.52 0.48 0.43 0.36 0.31 0.29 0.30 0.35 0.36 0.37", "LAK, whole hole": "0.00 0.00 0.00 0.00 0.01 0.03 0.09 0.19 0.31 0.46 0.60 0.67 0.71 0.71 0.76 0.80 0.82 0.90 0.94 0.87 0.73 0.68 0.77 0.78 0.70 0.61 0.53 0.47 0.44 0.42 0.40 0.37 0.36 0.34 0.31 0.27 0.25 0.25 0.27 0.31 0.32"}, "peaks_in_eV_(and_Mb)": {"r²SCAN, whole hole": "537.0 (0.97), 539.3 (0.82)", "r²SCAN, half a hole": "537.0 (1.12), 539.1 (1.00)", "LAK, whole hole": "536.9 (0.94), 539.2 (0.79)"}, "edge_eV": {"r²SCAN, whole hole": 531.89, "r²SCAN, half a hole": 531.74, "LAK, whole hole": 531.76}, "mean_energy_eV": {"r²SCAN, whole hole": 538.56, "r²SCAN, half a hole": 538.88, "LAK, whole hole": 538.51}}, "absorption_with_the_defect": {"cross-section_in_Mb_at_every_0.5_eV_from_528_eV": {"r²SCAN, whole hole": "0.00 0.00 0.00 0.00 0.00 0.00 0.00 0.00 0.02 0.06 0.14 0.28 0.46 0.68 0.88 0.93 0.90 0.94 1.07 1.26 1.39 1.23 1.06 0.88 0.73 0.68 0.64 0.52 0.42 0.37 0.38 0.42 0.44 0.42 0.38 0.37 0.39 0.39 0.37 0.38 0.38", "r²SCAN, half a hole": "0.00 0.00 0.00 0.00 0.00 0.00 0.00 0.01 0.03 0.08 0.15 0.23 0.33 0.46 0.58 0.65 0.70 0.77 0.83 0.96 1.15 1.38 1.41 1.23 1.11 1.12 1.03 0.80 0.62 0.55 0.56 0.57 0.56 0.53 0.49 0.50 0.50 0.46 0.45 0.46 0.42", "LAK, whole hole": "0.00 0.00 0.00 0.00 0.00 0.00 0.00 0.00 0.02 0.06 0.14 0.27 0.44 0.66 0.88 0.94 0.90 0.95 1.06 1.22 1.35 1.21 1.04 0.88 0.72 0.65 0.63 0.54 0.43 0.37 0.35 0.39 0.42 0.41 0.38 0.36 0.38 0.39 0.37 0.38 0.39"}, "peaks_in_eV_(and_Mb)": {"r²SCAN, whole hole": "537.9 (1.39), 543.9 (0.44)", "r²SCAN, half a hole": "538.8 (1.43)", "LAK, whole hole": "538.0 (1.35), 544.1 (0.43)"}, "edge_eV": {"r²SCAN, whole hole": 533.41, "r²SCAN, half a hole": 533.62, "LAK, whole hole": 533.44}, "mean_energy_eV": {"r²SCAN, whole hole": 539.38, "r²SCAN, half a hole": 540.13, "LAK, whole hole": 539.38}}, "change_from_the_perfect_film_eV": {"edge": {"r²SCAN, whole hole": 1.52, "r²SCAN, half a hole": 1.88, "LAK, whole hole": 1.68}, "mean energy": {"r²SCAN, whole hole": 0.82, "r²SCAN, half a hole": 1.25, "LAK, whole hole": 0.87}}, "run_times": ["r²SCAN ground state, with core levels and field gradients, in VASP, 2 runs (150 to 151 atoms): 395 to 434 s each on 16 vCPUs (AMD EPYC).", "r²SCAN single point with a core hole, and its absorption at that density, in VASP, 2 runs (150 to 151 atoms): 1,269 to 1,280 s each on 16 vCPUs (AMD EPYC, Intel Xeon).", "r²SCAN single point with half a core hole, and its absorption at that density, in VASP, 2 runs (150 to 151 atoms): 1,169 to 1,702 s each on 16 vCPUs (Intel Xeon).", "LAK single point with a core hole, and its absorption at that density, in VASP, 2 runs (150 to 151 atoms): 1,464 to 1,588 s each on 16 vCPUs (AMD EPYC).", "LAK ground state, with core levels and field gradients, in VASP, 2 runs (150 to 151 atoms): 291 to 449 s each on 16 vCPUs (Intel Xeon)."]}